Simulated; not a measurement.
{"material": "monolayer InSe on VSe₂", "family": "contacts to monolayer semiconductors", "design": {"channel": "InSe", "contact": "VSe2", "face": null}, "system": "monolayer InSe on VSe₂", "channel": "InSe", "contact": "VSe₂", "contact_structure": "1T", "contact_face": "(0001)", "method": "One unstrained sheet on a slab of the contact, relaxed in r²SCAN+rVV10 by our DFT code, with 0.1 eV of Gaussian smearing, from a structure that the learned potential PET-MAD had chosen and relaxed. The free sheet's HSE06 band edges, with spin–orbit shifts from r²SCAN in VASP, are placed by the electrostatic potential at the sheet's innermost atoms. The values are the cells' weighted mean.", "check_against_measurements": {"summary": "Against published spectra of 18 monolayers on clean conductors (such as those of Bruix et al.), hole barriers were 0.20 eV off (root mean square, and 0.64 at worst), and the change from one channel to another 0.13 eV off, while three monolayer transistors' electron barriers (Xing et al. and Liu et al.) were 0.16 to 0.63 eV under the calculated ones. The change from one contact to another is much less sure: in those spectra it was 0.23 eV off, no better than predicting no change (0.20), and in devices, mostly of thicker flakes that were calculated as one sheet, it was 0.34 eV off against 0.42, a gain that rests on one laboratory's series, with only 5 of 14 large calculated changes measured at half their size or more. One more measured contact gave no result, as its relaxation didn't settle. A later comparison, with one spectrum each of MoSSe, WSSe, PtTe₂, phosphorene, arsenene and PbI₂ (such as that of Sakano et al.), was worse: their hole barriers were 0.38 eV off (0.73 for phosphorene), and a change of channel 0.41 eV, against 0.73 for predicting none. Beyond those, only the dichalcogenides of Mo and W, PtSe₂, InSe and GaSe were compared. The other properties, the metallic compounds and most of the other contacts weren't.", "properties": {"electron barrier": {"bar": "missed, with an error of 0.23 eV in a change of contact in spectra, against 0.20 for predicting no change, though it met the bar in devices and, over all the spectra, for a change of channel", "least_change_taken_as_resolved": "0.45 eV"}, "hole barrier": {"bar": "missed, with an error of 0.23 eV in a change of contact in spectra, against 0.20 for predicting no change, though it met the bar in devices and, over all the spectra, for a change of channel", "least_change_taken_as_resolved": "0.45 eV"}}, "failed": {"a barrier's change between two contacts, against spectra": "an error in a change of 0.23 eV, against a bar of 0.40 and 0.20 for predicting no change, though it beat that against devices"}}, "limits": "This is an ideal, clean and static contact to an undoped sheet, unlike a metal that is evaporated straight onto one. The free sheet's edges are moved rigidly, which leaves out the contact's screening of the gap and the mixing of their states. Barriers read from transistors can be far lower. Only Fe, Co and Ni have spin, and no charge density wave is looked for. The sheet can shift one thin slab's work function by up to about 0.3 eV.", "definitions": "The electron barrier is the sheet's conduction edge less the Fermi level, and the hole barrier the Fermi level less its valence edge. The spacing is between the two facing planes of atoms. The work of separation parts the two without letting either relax.", "free_sheet": {"lattice_A": [4.007, 4.007], "ionisation_energy_eV": 6.473, "electron_affinity_eV": 4.061}, "values": {"electron_barrier_eV": 1.054, "hole_barrier_eV": 1.358, "work_function_of_slab_underside_eV": 5.225, "vacuum_level_change_on_adding_sheet_eV": -0.1, "rigid_work_of_separation_J_per_m2": 0.249, "spacing_between_outer_planes_A": 3.415}, "cells": [{"contact_thickness": "2 layers", "contact_strains": [0.0006, 0.0006], "area_A2": 125.15, "weight": 1, "values": {"electron_barrier_eV": 1.054, "hole_barrier_eV": 1.358, "work_function_of_slab_underside_eV": 5.225, "vacuum_level_change_on_adding_sheet_eV": -0.1, "rigid_work_of_separation_J_per_m2": 0.249, "spacing_between_outer_planes_A": 3.415}, "largest_force_eV_per_A": 0.036, "structure_from_learned_potential": {"cell_A": [[12.021, 0.0, 0.0], [-6.011, 10.411, 0.0], [0.0, 0.0, 32.122]], "symbols": ["In", "In", "Se", "Se", "In", "In", "Se", "Se", "In", "In", "Se", "Se", "In", "In", "Se", "Se", "In", "In", "Se", "Se", "In", "In", "Se", "Se", "In", "In", "Se", "Se", "In", "In", "Se", "Se", "In", "In", "Se", "Se", "Se", "Se", "Se", "Se", "Se", "Se", "Se", "Se", "Se", "Se", "Se", "Se", "Se", "V", "V", "V", "V", "V", "V", "V", "V", "V", "V", "V", "V", "V", "Se", "Se", "Se", "Se", "Se", "Se", "Se", "Se", "Se", "Se", "Se", "Se", "Se", "Se", "Se", "Se", "Se", "Se", "Se", "Se", "Se", "Se", "Se", "Se", "Se", "Se", "V", "V", "V", "V", "V", "V", "V", "V", "V", "V", "V", "V", "V", "Se", "Se", "Se", "Se", "Se", "Se", "Se", "Se", "Se", "Se", "Se", "Se", "Se"], "positions_A": [[-0.399, 1.298, 23.824], [-0.392, 1.296, 21.024], [-0.408, 3.609, 25.112], [-0.411, 3.611, 19.738], [-2.411, 4.764, 23.825], [-2.411, 4.758, 21.024], [-2.406, 7.073, 25.12], [-2.398, 7.075, 19.747], [-4.405, 8.237, 23.836], [-4.392, 8.23, 21.04], [-4.414, 10.55, 25.12], [-4.404, 10.537, 19.746], [3.604, 1.289, 23.837], [3.6, 1.279, 21.041], [3.598, 3.609, 25.109], [3.584, 3.595, 19.773], [1.593, 4.767, 23.827], [1.584, 4.769, 21.031], [1.602, 7.082, 25.109], [1.602, 7.098, 19.771], [-0.408, 8.238, 23.836], [-0.408, 8.241, 21.04], [-0.4, 10.55, 25.122], [-0.408, 10.547, 19.747], [7.612, 1.288, 23.827], [7.615, 1.28, 21.027], [7.613, 3.602, 25.112], [7.61, 3.587, 19.744], [5.609, 4.758, 23.829], [5.61, 4.74, 21.034], [5.61, 7.074, 25.108], [5.629, 7.062, 19.775], [3.608, 8.239, 23.828], [3.621, 8.241, 21.032], [3.609, 10.552, 25.112], [3.62, 10.552, 19.743], [-0.012, 0.004, 16.357], [3.243, 0.817, 16.366], [0.941, 3.214, 16.347], [-1.391, 5.609, 16.362], [-3.721, 8.019, 16.36], [6.474, 1.61, 16.36], [4.17, 4.026, 16.304], [1.857, 6.396, 16.306], [-0.463, 8.8, 16.365], [9.704, 2.407, 16.372], [7.379, 4.828, 16.338], [5.065, 7.212, 16.296], [2.765, 9.592, 16.339], [1.39, 1.33, 14.805], [4.632, 2.133, 14.79], [2.312, 4.528, 14.754], [-0.011, 6.936, 14.79], [-2.314, 9.347, 14.818], [7.863, 2.945, 14.808], [5.555, 5.349, 14.746], [3.221, 7.745, 14.746], [0.911, 10.144, 14.802], [-0.925, 3.732, 14.812], [-3.234, 6.153, 14.8], [6.468, 8.557, 14.782], [10.158, 0.539, 14.807], [-0.466, 1.872, 13.262], [2.776, 2.657, 13.236], [0.447, 5.069, 13.239], [-1.856, 7.486, 13.253], [-4.156, 9.886, 13.252], [6.02, 3.466, 13.234], [3.694, 5.875, 13.204], [1.366, 8.284, 13.232], [5.081, 0.265, 13.253], [9.249, 4.277, 13.26], [6.946, 6.691, 13.229], [4.619, 9.096, 13.232], [8.316, 1.075, 13.259], [0.0, 0.0, 10.104], [3.236, 0.801, 10.104], [0.925, 3.203, 10.104], [-1.387, 5.606, 10.104], [-3.699, 8.008, 10.104], [6.473, 1.602, 10.104], [4.161, 4.004, 10.104], [1.849, 6.407, 10.104], [-0.462, 8.809, 10.104], [9.71, 2.402, 10.104], [7.398, 4.805, 10.104], [5.086, 7.208, 10.104], [2.774, 9.61, 10.104], [1.387, 1.335, 8.556], [4.624, 2.136, 8.556], [2.312, 4.538, 8.556], [0.0, 6.941, 8.556], [-2.312, 9.343, 8.556], [7.86, 2.936, 8.556], [5.548, 5.339, 8.556], [3.236, 7.741, 8.556], [0.925, 10.144, 8.556], [-0.925, 3.737, 8.556], [-3.236, 6.14, 8.556], [6.473, 8.542, 8.556], [10.172, 0.534, 8.556], [-0.462, 1.869, 7.0], [2.774, 2.669, 7.0], [0.462, 5.072, 7.0], [-1.849, 7.474, 7.0], [-4.161, 9.877, 7.0], [6.011, 3.47, 7.0], [3.699, 5.873, 7.0], [1.387, 8.275, 7.0], [5.086, 0.267, 7.0], [9.247, 4.271, 7.0], [6.935, 6.674, 7.0], [4.624, 9.076, 7.0], [8.322, 1.068, 7.0]]}, "structure_after_dft": {"cell_A": [[12.021, 0.0, 0.0], [-6.011, 10.411, 0.0], [0.0, 0.0, 32.122]], "symbols": ["In", "In", "Se", "Se", "In", "In", "Se", "Se", "In", "In", "Se", "Se", "In", "In", "Se", "Se", "In", "In", "Se", "Se", "In", "In", "Se", "Se", "In", "In", "Se", "Se", "In", "In", "Se", "Se", "In", "In", "Se", "Se", "Se", "Se", "Se", "Se", "Se", "Se", "Se", "Se", "Se", "Se", "Se", "Se", "Se", "V", "V", "V", "V", "V", "V", "V", "V", "V", "V", "V", "V", "V", "Se", "Se", "Se", "Se", "Se", "Se", "Se", "Se", "Se", "Se", "Se", "Se", "Se", "Se", "Se", "Se", "Se", "Se", "Se", "Se", "Se", "Se", "Se", "Se", "Se", "Se", "V", "V", "V", "V", "V", "V", "V", "V", "V", "V", "V", "V", "V", "Se", "Se", "Se", "Se", "Se", "Se", "Se", "Se", "Se", "Se", "Se", "Se", "Se"], "positions_A": [[-0.396, 1.295, 23.808], [-0.392, 1.299, 21.022], [-0.408, 3.608, 25.083], [-0.414, 3.614, 19.747], [-2.414, 4.762, 23.808], [-2.418, 4.761, 21.023], [-2.406, 7.071, 25.091], [-2.403, 7.073, 19.741], [-4.404, 8.233, 23.814], [-4.397, 8.233, 21.029], [-4.41, 10.545, 25.09], [-4.406, 10.541, 19.74], [3.605, 1.286, 23.814], [3.602, 1.282, 21.029], [3.596, 3.603, 25.083], [3.585, 3.599, 19.765], [1.594, 4.767, 23.812], [1.585, 4.772, 21.029], [1.602, 7.082, 25.083], [1.601, 7.095, 19.765], [-0.408, 8.234, 23.815], [-0.412, 8.239, 21.03], [-0.402, 10.545, 25.092], [-0.407, 10.545, 19.74], [7.612, 1.281, 23.81], [7.613, 1.276, 21.025], [7.611, 3.596, 25.083], [7.606, 3.585, 19.751], [5.606, 4.752, 23.813], [5.605, 4.744, 21.031], [5.613, 7.07, 25.081], [5.622, 7.063, 19.769], [3.611, 8.234, 23.813], [3.617, 8.239, 21.031], [3.612, 10.548, 25.084], [3.621, 10.55, 19.75], [-0.029, 0.019, 16.359], [3.262, 0.809, 16.36], [0.944, 3.17, 16.354], [-1.384, 5.586, 16.365], [-3.717, 8.037, 16.351], [6.502, 1.615, 16.358], [4.204, 4.014, 16.266], [1.844, 6.366, 16.27], [-0.472, 8.785, 16.359], [9.71, 2.409, 16.403], [7.426, 4.844, 16.342], [5.061, 7.234, 16.253], [2.735, 9.61, 16.338], [1.434, 1.28, 14.799], [4.746, 2.079, 14.783], [2.315, 4.397, 14.752], [-0.094, 6.862, 14.778], [-2.311, 9.36, 14.806], [7.956, 2.995, 14.775], [5.672, 5.393, 14.744], [3.117, 7.793, 14.748], [0.833, 10.12, 14.8], [-0.919, 3.645, 14.779], [-3.19, 6.234, 14.798], [6.453, 8.684, 14.774], [10.072, 0.597, 14.776], [-0.459, 1.851, 13.242], [2.807, 2.621, 13.219], [0.455, 5.04, 13.239], [-1.859, 7.49, 13.206], [-4.145, 9.894, 13.206], [6.05, 3.473, 13.236], [3.701, 5.868, 13.27], [1.328, 8.273, 13.216], [5.087, 0.251, 13.202], [9.271, 4.293, 13.241], [6.967, 6.73, 13.222], [4.597, 9.107, 13.24], [8.298, 1.079, 13.239], [0.0, 0.0, 10.126], [3.236, 0.801, 10.126], [0.925, 3.203, 10.126], [-1.387, 5.606, 10.126], [-3.699, 8.008, 10.126], [6.473, 1.602, 10.126], [4.161, 4.004, 10.126], [1.849, 6.407, 10.126], [-0.462, 8.809, 10.126], [9.71, 2.402, 10.126], [7.398, 4.805, 10.126], [5.086, 7.208, 10.126], [2.774, 9.61, 10.126], [1.387, 1.335, 8.583], [4.624, 2.136, 8.583], [2.312, 4.538, 8.583], [0.0, 6.941, 8.583], [-2.312, 9.343, 8.583], [7.86, 2.936, 8.583], [5.548, 5.339, 8.583], [3.236, 7.741, 8.583], [0.925, 10.144, 8.583], [-0.925, 3.737, 8.583], [-3.236, 6.14, 8.583], [6.473, 8.542, 8.583], [10.172, 0.534, 8.583], [-0.462, 1.869, 7.022], [2.774, 2.669, 7.022], [0.462, 5.072, 7.022], [-1.849, 7.474, 7.022], [-4.161, 9.877, 7.022], [6.011, 3.47, 7.022], [3.699, 5.873, 7.022], [1.387, 8.275, 7.022], [5.086, 0.267, 7.022], [9.247, 4.271, 7.022], [6.935, 6.674, 7.022], [4.624, 9.076, 7.022], [8.322, 1.068, 7.022]]}}], "notes_on_the_results": {"notes": ["the contact's top layer has distorted, by up to 0.15 Å, as in a charge density wave that fits this cell or by the sheet's pull, while the slab's bottom was held flat, so the barriers and the step in the vacuum level include any change that this makes in the contact"]}, "run_times": ["starting structure from the learned potential PET-MAD (114 atoms): 32 s on 16 vCPUs (AMD EPYC).", "r²SCAN+rVV10 relaxation in our DFT code (114 atoms): 817 s on 60 vCPUs (AMD EPYC).", "r²SCAN+rVV10 single point in our DFT code (114 atoms): 186 s on 60 vCPUs (Intel Xeon).", "r²SCAN+rVV10 single points on the whole and its two parts in our DFT code (114 atoms): 211 s on 60 vCPUs (AMD EPYC)."]}